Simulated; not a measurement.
{"formula": "K2AtF", "space_group": "P4/nmm", "property": "effective masses", "method": {"name": "r²SCAN+rVV10 without spin–orbit coupling or phonons, as the bare bands' conductivity masses, averaged over each edge's carriers at 300 K", "program": "The DFT code and BoltzTraP2 26.3.1", "known_error": "Without spin–orbit coupling, masses in compounds of Tl, Pb, Bi, Po or At can be far off, and in our tests on two lead chalcogenides were about four times the measured ones or more."}, "notes": ["A carrier's mass is the harmonic mean over directions.", "The distance to the next band is the least at one k-point, among the states within 0.1 eV of the edge.", "Spin–orbit coupling on its heavy atoms can change the masses markedly.", "Spin–orbit coupling splits a degenerate valence top, and can make the holes' density-of-states mass lighter.", "The remaining notes are on the crystal's structure and ground state.", "Nearly all the compounds of At from which the hull is built are copies of like elements' compounds, so a missing competing phase is likelier than usual.", "Spin–orbit coupling, left out unless a result names it, is strong in At. In our r²SCAN tests it raised four astatides' formation energies by 0.2 eV per At atom, lowered KAtF₄'s by as much, and narrowed the astatides' gaps by up to 0.9 eV.", "The gap in r²SCAN+rVV10 is typically 20 to 30% too narrow, by our tests.", "With spin–orbit coupling a gap in r²SCAN+rVV10 is usually too narrow, so it needn't be nearer the real one than the gap without."], "structure": {"origin_choice": 2, "cell": {"a": 5.025, "c": 9.941}, "sites": [["K", "2a", 0.75, 0.25, 0], ["K", "2c", 0.25, 0.25, 0.3299], ["At", "2c", 0.25, 0.25, 0.6948], ["F", "2c", 0.25, 0.25, 0.0786]], "relaxed_in": "r²SCAN+rVV10", "starting_structure": "a guess, made by putting other elements into another crystal's structure, with its cell estimated from like compounds, by learned potentials and a fit to DFT's volumes"}, "values": {"electron_mass_mₑ": 0.35, "electron_masses_by_direction_mₑ": {"in the ab plane": 0.32, "along c": 0.42}, "electron_density_of_states_mass_mₑ": 0.34, "effective_density_of_conduction_states_at_300_K_per_cm3": 5e+18, "conduction_bottom_at": "Γ", "distance_to_the_next_conduction_band_eV": 1.05, "hole_mass_mₑ": 2.2, "hole_masses_by_direction_mₑ": {"in the ab plane": 1.5, "along c": 25}, "hole_density_of_states_mass_mₑ": 4.7, "effective_density_of_valence_states_at_300_K_per_cm3": 2.6e+20, "valence_top_at": "Z", "distance_to_the_next_valence_band_eV": 0.0}, "ground_state": {"method": "r²SCAN+rVV10", "program": "dft", "energy_above_hull_meV_per_atom": 2, "magnetic_order": "none"}, "notes_on_the_results": {"notes": ["Two bands meet at the valence top, to within 5 meV."]}, "run_times": {"this_property": ["r²SCAN+rVV10 single point with band energies, 2 runs (8 atoms, 75 k-points): 11 s (bands at 30 k-points) and 15 s (bands at 49 k-points) on 4 vCPUs (AMD EPYC).", "r²SCAN+rVV10 single point with band energies, 4 runs (8 atoms, 75 k-points): from 12 s (bands at 118 k-points) to 26 s (bands at 320 k-points) on 16 vCPUs (Intel Xeon), summing to 73 s.", "BoltzTraP2, band interpolation and Boltzmann transport (8 atoms, 6 bands, 324 irreducible k-points): 10 s on 4 vCPUs (AMD EPYC).", "Together these used 22 vCPU-minutes."]}}